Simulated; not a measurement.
{"material": "amorphous In₇₇Sn₁₈Zr₅ oxide", "nominal_atomic_percent": {"In": 29.45, "O": 61.76, "Sn": 6.88, "Zr": 1.91}, "how_its_cells_were_made": "The learned potential PET-MAD-S 1.6 cooled 6 melts of about 102 atoms (starting temperature 3200 to 3700 K) at 70 to 240 K/ps, with its pressure corrected to DFT's, to 45% of their starting temperature, and then to 300 K in a few ps. VASP, in r²SCAN+rVV10 without spin, then relaxed each glass's atoms and volume at 0 K. Springs kept the hot anions from pairing. So fast a quench leaves more disorder than a real glass has, and the composition may really crystallise or unmix.", "cell": "Number 5 of 6. One cell's values scatter about the glass's.", "atoms_in_the_cell": {"In": 30, "O": 63, "Sn": 7, "Zr": 2}, "structure": {"method": "A learned potential's quench, last relaxed in r²SCAN+rVV10 by our DFT code.", "cubic_cell_side_angstrom": 11.056, "positions_angstrom": {"In": [[6.54, 2.36, 7.42], [3.83, 7.02, 10.1], [9.05, 2.77, 4.85], [4.01, 4.98, 7.54], [1.21, 8.67, 5.03], [6.24, 9.01, 1.67], [4.87, 1.23, 1.65], [4.28, 8.52, 4.13], [9.04, 8.47, 2.9], [9.89, 1.69, 9.24], [6.52, 11.05, 4.6], [3.19, 0.69, 4.75], [1.76, 9.73, 8.63], [6.49, 6.12, 4.78], [1.3, 3.6, 8.73], [1.4, 6.57, 2.33], [7.28, 4.05, 10.15], [5.57, 10.5, 9.94], [8.51, 0.23, 0.5], [7.0, 7.15, 8.1], [7.32, 3.34, 2.07], [5.23, 3.21, 4.58], [10.29, 3.4, 1.0], [11.04, 0.41, 3.11], [4.7, 5.78, 1.9], [9.26, 4.78, 7.68], [4.22, 3.72, 10.37], [9.15, 6.68, 0.05], [10.93, 9.26, 0.4], [0.71, 6.67, 8.71]], "O": [[5.51, 7.36, 2.92], [3.3, 3.04, 8.52], [0.74, 9.74, 6.88], [10.75, 4.94, 9.16], [8.04, 8.2, 0.97], [9.67, 10.35, 1.99], [8.52, 4.78, 0.76], [0.77, 6.57, 4.36], [5.73, 4.04, 8.67], [1.41, 10.6, 1.72], [3.63, 2.15, 3.33], [4.64, 10.32, 5.31], [3.67, 0.2, 0.27], [2.35, 8.44, 3.14], [8.72, 2.26, 0.02], [8.07, 5.94, 9.37], [5.86, 7.94, 5.67], [11.03, 2.42, 7.53], [4.84, 8.78, 11.0], [8.38, 6.8, 4.07], [9.13, 2.78, 2.79], [6.26, 1.68, 3.3], [9.81, 0.16, 7.8], [10.47, 7.83, 9.95], [7.28, 0.46, 6.47], [3.08, 8.09, 5.83], [1.91, 4.96, 7.07], [2.95, 7.24, 0.96], [9.97, 4.37, 5.71], [7.29, 9.6, 3.44], [3.8, 10.17, 8.13], [2.99, 2.7, 0.74], [1.35, 10.8, 4.53], [5.91, 2.93, 0.55], [1.27, 3.36, 4.36], [5.24, 5.56, 11.01], [4.73, 1.9, 6.21], [7.19, 3.2, 5.58], [2.2, 1.22, 6.47], [1.97, 0.76, 9.12], [8.31, 3.05, 8.48], [6.26, 9.2, 8.22], [10.64, 7.56, 1.66], [10.6, 0.15, 10.67], [1.79, 9.55, 10.66], [8.62, 8.42, 7.31], [10.08, 1.0, 4.93], [7.85, 5.99, 6.57], [5.38, 1.22, 8.88], [0.69, 1.97, 1.9], [0.7, 4.7, 1.66], [4.48, 10.12, 2.58], [2.41, 7.76, 8.64], [10.16, 8.83, 4.7], [6.1, 4.64, 3.16], [3.07, 5.11, 2.89], [7.78, 10.83, 9.62], [6.46, 11.0, 0.85], [4.87, 4.99, 5.65], [10.75, 6.52, 6.84], [0.45, 2.62, 10.41], [2.83, 5.22, 9.57], [4.89, 6.92, 8.16]], "Sn": [[3.61, 1.19, 7.89], [2.07, 3.4, 2.51], [0.8, 4.94, 5.44], [9.31, 7.34, 5.76], [8.08, 10.25, 7.77], [4.57, 8.68, 7.04], [0.26, 0.63, 6.48]], "Zr": [[3.02, 9.36, 1.29], [1.63, 0.94, 0.11]]}}, "density": {"method": "The volume that VASP's r²SCAN+rVV10 gave after the learned potential's quench.", "known_error": "It was 4% from the measured density (root mean square) in 45 oxide glasses and dense films.", "g_per_cm3": 6.72}, "thermal_conductivity": {"method": "Calculated by the harmonic theory of Allen and Feldman, in r²SCAN+rVV10 without spin, by our plane-wave PAW DFT code. That relaxed the cell's atoms again at its volume, to 0.003 eV/Å, and found its force constants by perturbation theory, at 500 eV and Γ. They were interpolated to 4×4×4 wavevectors, with the long-ranged forces of the Born charges. A mode's diffusivity sums its couplings to the others by the heat flux, and we gave that sum's delta function a Gaussian's standard deviation of 0.98 meV, which is four spacings of the lower half of the modes. The modes have Bose–Einstein statistics, and the structure is frozen at every temperature. Anharmonicity, the long free paths of sound waves, any electrons' heat and a film's interfaces are left out.", "known_error": "It usually reads low, and it failed its check on films. For about 55 bulk oxide glasses at room temperature, it gave a median 0.8 of the measured value, and 0.65 to 1.1 for eight in ten. About a quarter of those were measured as diffusivities, which we multiplied by our own heat capacities. For 19 oxide and nitride films the median was 0.8 too, but that range was 0.5 to 1.6, and it predicted the changes between one laboratory's films no better than assuming none. In–Zn and In–Ga–Zn oxides read 0.45 to 0.75, and no oxide of Hf or Zr could be checked. Other temperatures are nearly unchecked, and the cold values can be much lower still, as Si₃N₄'s was at 100 K.", "at_300_k_w_per_m_k": 0.785, "along_x_y_and_z_at_300_k_w_per_m_k": [0.783, 0.757, 0.816], "by_temperature_w_per_m_k": {"100 K": 0.442, "150 K": 0.581, "200 K": 0.676, "250 K": 0.741, "300 K": 0.785, "400 K": 0.838, "500 K": 0.866, "600 K": 0.883}}, "dielectric_response": {"method": "Perturbation theory in r²SCAN+rVV10 by our DFT code, on a shifted 2×2×2 mesh, with the ions' part from the harmonic modes at Γ. One soft mode can dominate that part in a cell.", "known_error": "These weren't themselves checked against measurements. In 356 oxide cells both constants were a median 2% above those of a method in VASP, whose static constant erred by about 25% against measured oxides. That one was 1.6 to 1.8 times too high for five of nine films with much La or Zr, and only 0.4 to 0.6 of the four highest measured constants, those of Nb₂O₅, SrTa₂O₆, LaLuO₃ and a bismuth borate.", "electronic_dielectric_constant": 4.43, "static_dielectric_constant": 16.7, "mean_born_charges_e": {"In": 3.3, "O": -2.17, "Sn": 4.0, "Zr": 4.72}}, "notes_on_the_results": {"remarks": ["1 of the 6 melts showed Bragg peaks at first, and ended amorphous only when cooled again, faster."]}, "run_times": ["r²SCAN+rVV10 relaxation, perturbation theory with a field and Allen–Feldman sums in our DFT code (102 atoms): 699 s on 16 vCPUs (AMD EPYC)."]}